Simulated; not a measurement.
{"formula": "TiNi4Ga3", "space_group": "P4/mmm", "property": "electric field gradients and quadrupole couplings", "method": {"name": "r²SCAN", "program": "our DFT code", "known_error": "In our tests on 74 crystals, 83 quadrupole couplings of various elements lay typically 10% from the measured ones, and within 25% four times in five, though small ones can be far off."}, "notes": ["The gradients are for atoms at rest. Vzz is the tensor's principal value of largest size. A coupling is the size of eQVzz/h, for the isotope's tabulated quadrupole moment Q (Stone, IAEA, INDC(NDS)-0833, 2021). A site's number counts its element's sites in the structure's order.", "The gradient at Ni is less sure than the known error says. In our repeats of gradients over 0.3 × 10²¹ V/m² that passed our other checks, our DFT code's and VASP's sizes differed by over a quarter at 17 of 48 sites of Ni and 12 of 44 of Ir, against 4% of all others."], "caution": "Some of these results are doubtful; see the notes after them.", "values": {"sites": {"Ti": {"Vzz_1e21_V_per_m2": -0.79, "asymmetry": 0.0, "isotope": "49Ti", "quadrupole_coupling_size_MHz": 4.74, "highest_NQR_line_MHz": 1.02}, "Ni": {"Vzz_1e21_V_per_m2": 1.17, "asymmetry": 0.2, "isotope": "61Ni", "quadrupole_coupling_size_MHz": 4.6, "highest_NQR_line_MHz": 2.31}, "Ga1": {"Vzz_1e21_V_per_m2": -7.2, "asymmetry": 0.0, "Vzz_axis": "along c", "isotope": "69Ga", "quadrupole_coupling_size_MHz": 29.8, "highest_NQR_line_MHz": 14.9}, "Ga2": {"Vzz_1e21_V_per_m2": 5.44, "asymmetry": 0.0, "Vzz_axis": "along c", "isotope": "69Ga", "quadrupole_coupling_size_MHz": 22.5, "highest_NQR_line_MHz": 11.2}, "Ga3": {"Vzz_1e21_V_per_m2": 0.89, "asymmetry": 0.0, "Vzz_axis": "along c", "isotope": "69Ga", "quadrupole_coupling_size_MHz": 3.68, "highest_NQR_line_MHz": 1.84}}}, "structure": {"cell": {"a": 4.112, "c": 5.777}, "sites": [["Ti", "1a", 0, 0, 0], ["Ni", "4i", 0, 0.5, 0.2527], ["Ga", "1b", 0, 0, 0.5], ["Ga", "1c", 0.5, 0.5, 0], ["Ga", "1d", 0.5, 0.5, 0.5]], "relaxed_in": "r²SCAN", "starting_structure": "a calculated one from the Alexandria database"}, "ground_state": {"method": "r²SCAN", "program": "our DFT code", "energy_above_hull_meV_per_atom": 35, "magnetic_order": "none"}, "notes_on_the_results": {"notes": ["By Löwdin's projections, Ga1's p orbital along the axis of Vzz holds 1.08 electrons, and the two across it 0.82 each on average; Ga2's p orbital along the axis of Vzz holds 0.78 electrons, and the two across it 0.98 each on average; Ga3's p orbital along the axis of Vzz holds 0.80 electrons, and the two across it 0.82 each on average. These counts move charge from anions to cations, so they compare only between sites with like neighbours, and to about 0.03 electron. In our tests such counts followed large changes of a gradient, but not always those of about 10%.", "At Ti and Ni, a coarser mesh of k-points may change the gradient by up to a quarter, or by 0.04 × 10²¹ V/m² where it is small."]}, "run_times": {"this_property": ["Our DFT code, r²SCAN single point with electric field gradients (8 atoms, 3,920 k-points): 15 s on 16 vCPUs (AMD EPYC).", "Our DFT code, r²SCAN single point with electric field gradients (8 atoms, 1,936 k-points): 29 s on 4 vCPUs (AMD EPYC).", "Our DFT code, r²SCAN single point (8 atoms, 864 k-points): 20 s on 4 vCPUs (AMD EPYC).", "Together these used 7.3 vCPU-minutes."]}}